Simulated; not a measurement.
{"formula": "KAuAmSe3", "space_group": "Cmcm", "property": "relaxed structure and formation energy", "method": {"name": "r²SCAN+rVV10", "program": "dft", "known_error": "On compounds of Pa to Cm in our tests, with or without rVV10, it missed over 50 measured formation enthalpies by 0.07 to 0.08 eV per atom and 147 volumes by 2.2% on average."}, "notes": ["DFT took every step of the relaxation. No distortion of lower symmetry was looked for, except any that an order of spins or orbitals brings, so the crystal may be unstable against one.", "The values with spin–orbit coupling rest on a further run, with no atom moved and the spins started along c. All the others leave it out. With Pa to Cm we haven't tested the coupling's effect on the formation energy against measurement, and it can differ much between functionals and between programs.", "The hull is built from a list of measured and predicted phases of these elements, in the same method. Most of those were relaxed by a learned potential and then loosely by DFT, which in a few left the potential's cell as it was.", "In our tests the cohesive energies of 22 transition metals missed by 0.4 eV per atom on average, and a compound carries its elements' errors in proportion.", "In our tests the cohesive energies of Th to Cm missed by up to 1 eV per atom.", "The density takes Am's mass number as 243.", "The states at the Fermi level are averaged over about 0.1 eV.", "A label such as Se1 counts that element's sites, in the structure's order.", "Our list of phases has no other structure of this formula, so none was compared.", "Nearly all the compounds of Am from which the hull is built are copies of like elements' compounds, so a missing competing phase is likelier than usual.", "A partly filled 5f shell has several states in r²SCAN, and a calculation can end in one that is up to 0.1 eV per atom above the lowest, with another gap and another ranking of the magnetic orders. In our tests against measurement, r²SCAN bound trivalent americium too weakly, by about 0.8 eV for each Am atom, and tetravalent by 0.4. So it can make americium divalent where it really isn't.", "The moments on americium are the spins alone, without the orbital moment. In trivalent americium, the usual kind, the orbital moment cancels the spin, so americium may really have no moment.", "Americium has no stable isotope, so this crystal is radioactive.", "r²SCAN puts the filled 5f levels of americium too high and the empty ones too low, which can close a gap.", "r²SCAN+rVV10 can give a metal moments that are too large, or that the real one lacks, and can choose the wrong order."], "values": {"formation_energy_eV_per_atom": -1.167, "energy_above_hull_meV_per_atom": 54, "cohesive_energy_eV_per_atom": 3.74, "band_gap_eV": 0.0, "states_at_fermi_level_per_eV_per_atom": 0.36, "unenhanced_sommerfeld_coefficient_mJ_per_K2_per_mol_of_atoms": 0.85, "density_g_per_cm3": 7.41, "volume_Å3_per_atom": 26.74, "magnetic_order": "antiferromagnetic", "kind_of_order_is_decided_in_this_method": true, "net_moment_μB_per_formula_unit": 0.0, "formation_energy_with_spin_orbit_eV_per_atom": -1.193, "band_gap_with_spin_orbit_eV": 0.0, "states_at_fermi_level_with_spin_orbit_per_eV_per_atom": 0.37, "dimensions_of_bonding": 3, "is_polar": false, "nearest_neighbours_Å": {"Au–Se": 2.53, "Am–Se": 2.86, "K–Se": 3.3}, "neighbours": {"K": "8 Se (2 at 3.30, 4 at 3.46 and 2 at 3.56 Å)", "Au": "4 Se (2 at 2.53 and 2 at 2.69 Å) [AuSe₄ tetrahedron, angles 102 to 120°]", "Am": "6 Se (2 at 2.86 and 4 at 2.88 Å) [AmSe₆ octahedron, angles 85 to 95°]", "Se1": "2 Au at 2.69 Å, 2 Am at 2.86 Å and 2 K at 3.30 Å", "Se2": "1 Au at 2.53 Å, 2 Am at 2.88 Å and 3 K (2 at 3.46 and 1 at 3.56 Å)"}, "shortest_distances_of_other_pairs_Å": {"Au–Am": 3.46, "K–Au": 3.6}, "lowest_mixture_of_other_formulas": [{"formula": "KAuSe2", "space_group": "P4/mbm", "share_of_atoms": 0.5, "formation_energy_eV_per_atom": -0.683, "structure_is_from": "the Materials Project"}, {"formula": "Am3Se4", "space_group": "I-43d", "share_of_atoms": 0.292, "formation_energy_eV_per_atom": -2.002, "structure_is_by_analogy": true}, {"formula": "KAmSe2", "space_group": "R-3m", "share_of_atoms": 0.167, "formation_energy_eV_per_atom": -1.777, "structure_is_by_analogy": true}, {"formula": "Au", "share_of_atoms": 0.042}], "energy_above_that_mixture_meV_per_atom": 54}, "structure": {"cell": {"a": 4.175, "b": 14.359, "c": 10.705}, "sites": [["K", "4c", 0, 0.2513, 0.25], ["Au", "4c", 0, 0.5469, 0.25], ["Am", "4a", 0, 0, 0], ["Se", "4c", 0, 0.929, 0.25], ["Se", "8f", 0, 0.3656, 0.5452]], "relaxed_in": "r²SCAN+rVV10", "before_relaxation": {"source": "a guess, made by putting other elements into a known structure and scaling its cell", "space_group": "Cmcm", "cell": {"a": 4.234, "b": 16.312, "c": 10.791}, "sites": [["K", "4c", 0, 0.2527, 0.25], ["Au", "4c", 0, 0.5419, 0.25], ["Am", "4a", 0, 0, 0], ["Se", "4c", 0, 0.9391, 0.25], ["Se", "8f", 0, 0.3829, 0.5401]]}}, "notes_on_the_results": {"notes": ["Through its 4 Se, Au shares edges with 4 Am, and corners with 2 Au (Au–Se–Au 102°). Through its 6 Se, Am shares edges with 4 Au and 2 Am, and corners with 2 Am (Am–Se–Am 138°). That count leaves out K.", "The formation energy is relative to bcc K, fcc Au, double hcp Am (antiferromagnetic in r²SCAN+rVV10, unlike the real metal) and trigonal Se."]}, "run_times": {"relaxation_and_ground_state": ["r²SCAN+rVV10 single point (12 atoms, 48 k-points, spin-polarised): 2.4 min on 4 vCPUs (Intel Xeon).", "r²SCAN+rVV10 single point, 21 runs (spin-polarised): from 41 s (24 atoms, 72 k-points, light settings) to 6.6 min (48 atoms, 48 k-points, light settings) on 16 vCPUs (Intel Xeon), summing to 34 min.", "r²SCAN+rVV10 relaxation, 2 runs (12 atoms, spin-polarised): 2.0 min (144 k-points, 5 steps) and 5.2 min (120 k-points, 11 steps) on 16 vCPUs (Intel Xeon).", "r²SCAN+rVV10 single point with band energies (24 atoms, 144 k-points, bands at 99 k-points, spin-polarised): 14 min on 16 vCPUs (Intel Xeon).", "r²SCAN+rVV10 single point with density of states (24 atoms, 32 k-points, 256-point k-mesh for the density of states, spin-polarised): 3.3 min on 16 vCPUs (Intel Xeon).", "r²SCAN+rVV10+SOC single point with density of states (24 atoms, 32 k-points, 256-point k-mesh for the density of states): 30 min on 16 vCPUs (Intel Xeon).", "Together these used 24 vCPU-hours."]}}